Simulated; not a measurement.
{"step": "CHCHCHCC* → CHCHCC* + CH*", "face": "Al₃Ta(110)", "about": "Part of a network of reactions for the thermal atomic layer deposition of Al3Ta on itself. The slab was cut from the crystal at rev-vdW-DF2's lattice (a = 3.846, c = 8.550 Å), and is 8.1 Å thick, with its lowest 57% of atoms held and Al outermost. In rev-vdW-DF2 it had the lowest surface energy of 23 endings of 9 low-index faces that aren't polar, each in its smallest cell, at chemical potentials midway between those of the film's equilibria with its two neighbouring solids. In rev-vdW-DF2's tests of this slab with Cl, CO and an adatom, a finer k-mesh than the energies' moved an energy of adsorption by up to 0.01 eV (0.7%), a wider cell (where the site was the same) by 0.01 eV (0.6%), and more held layers by 0.04 eV (2.3%), where the percentages are of those energies' mean size.", "method": "Plane-wave PAW DFT in our DFT code. rev-vdW-DF2 made the structures and vibrations, from starts that learned potentials proposed, and r²SCAN+rVV10, optB88-vdW and RPBE are single points on those structures. optB88-vdW is close kin to rev-vdW-DF2, so their agreement shows little, and RPBE has no dispersion, so it binds large fragments too weakly. A star marks what is adsorbed. Each fragment is alone in its cell on a clean face, where a film that grows is crowded and rough. Energies are electronic, with no zero-point energy unless they say so. The slab is Al66Ta18, with its lowest 48 atoms held, in a cell of 1.40 nm² by 25 Å, with a dipole correction. Its k-mesh is 2×2 shifted for structures and 3×3 for energies, which are extrapolated from a Gaussian smearing of 0.2 eV. Each energy had a search for lower electronic states. rev-vdW-DF2's also tested for a magnet, and the other methods have spin only where it found one. Wavenumbers are with the slab held still, so by the reduced mass the stretch of a bond to one of its atoms is too low, by up to about half where that atom is much the lighter. Reactants and products are each at their lowest found, and apart, from runs that aren't among those timed here. Atoms count as bonded within 1.22 times the sum of their covalent radii plus 0.1 Å, and hollows of different stacking aren't told apart.", "search": "The learned potential PET-MAD began 18 scans and 40 guesses with the bonds half made, and refined the lowest, which it also tried at 24 other places. Another learned potential climbed from 32 copies of the lowest tops. DFT tried 3 of the lowest paths, and a lower one may exist. Moves between sites and conformers are taken to be faster than the step. One calculator jumped between all these structures, which is the likely cause of any warning on its trajectory's energy.", "known_errors": ["Against 15 barriers of small molecules on Ru, Rh, Ir and NiAl, derived from measurements (three are those of functionals that match molecular beams, one of them RPBE), the mean absolute error was 0.41 eV (46% of the mean size) in rev-vdW-DF2, 0.50 (55%) in r²SCAN+rVV10, 0.35 (39%) in optB88-vdW and 0.16 (18%) in RPBE. On average rev-vdW-DF2 put the 7 from the gas 0.56 eV (77%) too low, the 5 splittings on the surface 0.29 eV (31%) too low and the 3 recombinations 0.28 eV (22%) too high. In rev-vdW-DF2, 29 differences between them of over 0.2 eV (0.87 on average) were 58% off, and 86% had the right sign. So rev-vdW-DF2 missed our pass mark (0.2 eV and 25%, with differences under 50% off and 85% right in sign). RPBE met it. Trends between faces are barely tested. No measured case had a halogen, a precursor or a large ligand, or was on Mo or a silicide.", "A random 162 steps were searched again on PET-MAD alone, about three times as hard and from another seed. In rev-vdW-DF2 its top was over 0.1 eV lower (about 14% of a typical barrier) in 24, and that much higher in 11. Only 10 of the lower ones were converged saddles that lead to the products, and those were at most 0.5 eV lower.", "As a test of the program alone, VASP made r²SCAN+rVV10 single points on the same structures for 1099 steps of smaller fragments without spin. Its barriers differed from our DFT code's by a mean 0.004 eV (0.6% of their mean size), and by at most 0.03."], "outcome": "The top is a saddle that was converged on DFT's forces, with a negative curvature along its mode. DFT relaxations from its two sides gave the structures before and after it. Those could stop at 0.05 eV/Å, so either may be a shelf and no true minimum.", "top_above_the_reactants_eV": {"rev-vdW-DF2": 1.68, "r²SCAN+rVV10": 1.74, "optB88-vdW": 1.75, "RPBE": 1.79, "range": "0.11 eV, 6% of their mean size (0.07 eV without RPBE)"}, "reaction_energy_eV": {"rev-vdW-DF2": 0.45, "r²SCAN+rVV10": 0.52, "optB88-vdW": 0.44, "RPBE": 0.56, "range": "0.12 eV, 24% of their mean size (0.08 eV without RPBE)", "signs": "agree"}, "rates": {"about": "By transition-state theory, at kT/h over the highest in free energy of the top and the two sides, with no tunnelling, diffusion or count of equivalent paths. Where two fragments meet, a constant is per site, and is to be multiplied by both coverages. The adsorbate's atoms vibrate harmonically on a rigid slab, with imaginary modes and those under 50 cm⁻¹ raised to that, which understates the entropy of what is loosely bound.", "°C": [200, 300, 400], "forward": {"rev-vdW-DF2_zero_point_change_to_the_top_eV": -0.11, "rev-vdW-DF2_prefactor_over_the_top_at_300_°C_per_s": "3.3e+12", "log10_rate_constant_per_s": {"rev-vdW-DF2": [-4.3, -1.3, 0.8], "r²SCAN+rVV10": [-4.9, -1.8, 0.4], "optB88-vdW": [-5.0, -1.9, 0.3], "RPBE": [-5.5, -2.3, 0.0], "range": [1.2, 1.0, 0.8], "range_without_RPBE": [0.7, 0.6, 0.5]}}, "backward": {"rev-vdW-DF2_zero_point_change_to_the_top_eV": 0.01, "rev-vdW-DF2_prefactor_over_the_top_at_300_°C_per_s": "4.1e+12", "log10_rate_constant_per_s": {"rev-vdW-DF2": [-0.5, 1.8, 3.4], "r²SCAN+rVV10": [-0.4, 1.9, 3.5], "optB88-vdW": [-1.3, 1.1, 2.8], "RPBE": [-0.6, 1.7, 3.3], "range": [0.9, 0.8, 0.7], "range_without_RPBE": [0.9, 0.8, 0.7]}}}, "in_rev-vdW-DF2": {"apart": {"CHCHCHCC*": "C to 2 Al and 1 Ta; C to 1 Ta; C to 2 Al", "CH*": "C to 2 Al and 1 Ta", "CHCHCC*": "C to 2 Al and 1 Ta; C to 1 Ta; C to 2 Al"}, "along_the_path": {"before": {"eV_against_the_top_on_the_structures_mesh": -1.34, "parting_C5–C7_Å": 1.42, "bonded": "C to 2 Al and 1 Ta; C to 1 Al and 1 Ta; C to 2 Al"}, "top": {"eV_against_the_top_on_the_structures_mesh": 0.0, "parting_C5–C7_Å": 1.88, "bonded": "C to 2 Al and 1 Ta (×2); C to 1 Ta; C to 2 Al"}, "after": {"eV_against_the_top_on_the_structures_mesh": -1.2, "parting_C5–C7_Å": 3.4, "bonded": "C to 2 Al and 1 Ta (×2); C to 1 Al and 1 Ta; C to 1 Al; C to 2 Al"}}, "at_the_top": {"bonds_to_the_slab_Å": {"C1–Al(s)": [1.95, 1.97], "C1–Ta(s)": [2.43], "C2–Ta(s)": [2.35], "C5–Al(s)": [1.96, 2.44], "C7–Al(s)": [1.94, 2.02], "C7–Ta(s)": [2.59]}, "own_bonds_Å": {"C1–C2": 1.37, "C2–C3": 1.38, "C3–H4": 1.1, "C3–C5": 1.48, "C5–H6": 1.09, "C5–C7": 1.88, "C7–H8": 1.09}, "bader_charge_e": "not given, as its basins were doubtful", "work_function_eV": {"clean": 4.01, "with_it": 4.01}, "d_band_centre_of_the_bonded_atoms_when_clean_eV": 0.47, "largest_move_of_a_slab_atom_Å": 0.28, "wavenumbers_cm-1": "240i 160 191 300 351 385 401 433 510 517 548 555 667 754 820 932 979 1080 1138 1260 1539 2994 3070 3098", "structure_Å": "C1 0.00 0.00 0.91; C2 0.15 1.35 1.11; C3 0.44 2.33 2.04; H4 0.53 2.07 3.10; C5 0.74 3.69 1.55; H6 0.53 4.54 2.20; C7 2.49 4.14 1.01; H8 2.76 4.86 1.79; Ta(s) 0.01 1.16 -1.23; Al(s) 1.47 -1.04 0.12; Al(s) -1.48 -0.99 0.12; Al(s) -1.25 3.36 0.17; Al(s) 1.33 3.26 -0.27; Ta(s) 2.69 5.45 -1.21; Al(s) 4.09 3.22 0.20"}}, "run_times": ["a search for a fragment's poses with the learned potential PET-MAD (92 atoms): 940 s on 16 vCPUs (Intel Xeon).", "a search for a step's saddles with the learned potential PET-MAD (92 atoms): 769 s on 16 vCPUs (Intel Xeon).", "rev-vdW-DF2 search for a saddle and its ends in our DFT code, with the learned potential PET-MAD choosing the steps, 2 runs (92 atoms): 626 to 809 s each on 16 vCPUs (AMD EPYC).", "rev-vdW-DF2 relaxation of a slab in our DFT code (84 atoms): 35 s on 16 vCPUs (AMD EPYC).", "rev-vdW-DF2 single point on a slab in our DFT code, with a search for lower electronic states, 3 runs (84 to 92 atoms): 18 to 312 s each on 16 vCPUs (AMD EPYC, Intel Xeon).", "r²SCAN+rVV10 single point on a slab in our DFT code, with a search for lower electronic states, 2 runs (84 to 92 atoms): 126 to 475 s each on 16 vCPUs (AMD EPYC, Intel Xeon).", "optB88-vdW single point on a slab in our DFT code, with a search for lower electronic states, 2 runs (84 to 92 atoms): 29 to 45 s each on 16 vCPUs (AMD EPYC).", "RPBE single point on a slab in our DFT code, with a search for lower electronic states, 2 runs (84 to 92 atoms): 28 to 36 s each on 16 vCPUs (AMD EPYC).", "searches for saddles and their ends with a learned potential, and not DFT (92 atoms): 19 s on one shared H100.", "rev-vdW-DF2 force constants of an adsorbate by finite differences in our DFT code, 2 runs (92 atoms): 405 to 1,311 s each on 16 vCPUs (AMD EPYC, Intel Xeon)."]}